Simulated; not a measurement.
{"formula": "CsCdRuBr6", "space_group": "C2", "property": "relaxed structure and formation energy", "method": {"name": "r²SCAN+rVV10", "program": "dft"}, "notes": ["A learned potential took the relaxation's first steps, and DFT finished it. No distortion of lower symmetry was looked for, except any that an order of spins or orbitals brings, so the crystal may be unstable against one.", "The hull is built from a list of measured and predicted phases of these elements, in the same method. Most of those were relaxed by a learned potential and then loosely by DFT, which in a few left the potential's cell as it was.", "In our tests the cohesive energies of 22 transition metals missed by 0.4 eV per atom on average, and a compound carries its elements' errors in proportion.", "A label such as Cs1 counts that element's sites, in the structure's order.", "The formation energy is relative to bcc Cs, hcp Cd, hcp Ru and solid Br₂.", "Our list of phases has no other structure of this formula, so none was compared.", "Without a U, the gap in r²SCAN+rVV10 of a compound with moments on an open d shell can be several times too narrow.", "The calculation leaves out spin–orbit coupling, which is strong on Ru, and can change or remove the moments, and with them the order and any gap.", "r²SCAN+rVV10 can choose the wrong magnetic order, or give one to a crystal that really has none."], "caution": "Some of these results are doubtful; see the notes after them.", "values": {"formation_energy_eV_per_atom": -0.948, "energy_above_hull_meV_per_atom": 70, "cohesive_energy_eV_per_atom": 2.91, "band_gap_eV": 0.59, "gap_is_direct": true, "least_direct_gap_eV": 0.59, "density_g_per_cm3": 4.23, "volume_Å3_per_atom": 36.0, "magnetic_order": "ferromagnetic", "kind_of_order_is_decided_in_this_method": false, "net_moment_μB_per_formula_unit": 1.0, "dimensions_of_bonding": 3, "is_polar": true, "nearest_neighbours_Å": {"Ru–Br": 2.51, "Cd–Br": 2.74, "Cs–Br": 3.52}, "neighbours": {"Cs1": "6 Br (2 at 3.52, 2 at 3.54 and 2 at 3.57 Å)", "Cs2": "6 Br (2 at 3.55, 2 at 3.57 and 2 at 3.59 Å)", "Cd": "6 Br at 2.74 to 2.79 Å [CdBr₆ octahedron, angles 78 to 99°]", "Ru": "6 Br (3 at 2.51, 2 at 2.52 and 1 at 2.53 Å) [RuBr₆ octahedron, angles 87 to 95°]", "Br1, Br2, Br3, Br4, Br5 and Br6": "1 Ru at 2.51 to 2.53 Å, 1 Cd at 2.74 to 2.79 Å (Ru–Br–Cd 96 to 97°) and 1 Cs at 3.52 to 3.59 Å"}, "shortest_distances_of_other_pairs_Å": {"Cd–Ru": 3.92}, "lowest_mixture_of_other_formulas": [{"formula": "Cs2RuBr6", "space_group": "Fm-3m", "share_of_atoms": 0.5, "formation_energy_eV_per_atom": -1.218, "structure_is_from": "Alexandria"}, {"formula": "CdBr2", "space_group": "P6_3mc", "share_of_atoms": 0.333, "formation_energy_eV_per_atom": -1.048, "structure_is_from": "the Materials Project"}, {"formula": "RuBr3", "space_group": "Pmmn", "share_of_atoms": 0.148, "formation_energy_eV_per_atom": -0.405, "structure_is_from": "the Materials Project"}, {"formula": "Ru", "share_of_atoms": 0.018}], "energy_above_that_mixture_meV_per_atom": 70}, "structure": {"cell": {"a": 17.412, "b": 11.737, "c": 6.879, "beta": 112.81}, "sites": [["Cs", "2a", 0, 0, 0], ["Cs", "2b", 0, 0.4771, 0.5], ["Cd", "4c", 0.2469, 0.8202, 0.7284], ["Ru", "4c", 0.2488, 0.1556, 0.7635], ["Br", "4c", 0.154, 0.292, 0.8465], ["Br", "4c", 0.1557, 0.1673, 0.38], ["Br", "4c", 0.1574, 0.6612, 0.8495], ["Br", "4c", 0.1581, 0.5074, 0.2941], ["Br", "4c", 0.1591, 0.9971, 0.8036], ["Br", "4c", 0.1617, 0.8084, 0.2992]], "relaxed_in": "r²SCAN+rVV10", "before_relaxation": {"source": "a calculated one from the Alexandria database", "space_group": "P312", "cell": {"a": 7.015, "c": 8.118}, "sites": [["Cs", "1a", 0, 0, 0], ["Cd", "1d", "1/3", "2/3", 0.5], ["Ru", "1f", "2/3", "1/3", 0.5], ["Br", "6l", 0.3829, 0.0314, 0.3187]]}}, "notes_on_the_results": {"notes": ["Opposed spins lay about as low or lower in the rougher runs, and that order may not have been relaxed in the structure by which parallel spins then gained, so the kind of order isn't decided.", "The crystal's relaxation began in space group P312 with 9 atoms in the primitive cell, and didn't keep that symmetry.", "Through its 6 Br, Cd shares edges with 3 Ru. Through its 6 Br, Ru shares edges with 3 Cd. That count leaves out Cs.", "The band gap is direct, at the zone-boundary point k = (0.5, 0.5, −0.5). Both edges of the gap belong to the minority spin. The conduction bands are as low at the zone-boundary point k = (1, 0, −0.5), to within 0.01 eV. Here k is in the reciprocal axes of the conventional cell."], "on_the_method": {"known_error": "On compounds with a large volume per atom in our tests, it missed measured formation enthalpies by 0.06 eV per atom and volumes by 1.7% on average. Its competing phases and elements may have used any of our builds. Put on one zero, their energies agreed within 0.13 meV per atom in nine of ten, but about one magnetic run in fifty ended in another state."}}, "run_times": {"relaxation_and_ground_state": ["The learned potential PET-MAD, first guess at the structure, which DFT may not use (9 atoms): 10 s on 4 vCPUs (Intel Xeon).", "r²SCAN+rVV10 single point, 3 runs (9 atoms, spin-polarised): from 57 s (81 k-points, light settings) to 61 s (100 k-points, light settings) on 4 vCPUs (Intel Xeon), summing to 3.0 min.", "r²SCAN+rVV10 single point, 3 runs (spin-polarised, light settings): from 17 s (9 atoms, 144 k-points) to 65 s (18 atoms, 50 k-points) on 16 vCPUs (Intel Xeon), summing to 1.8 min.", "r²SCAN+rVV10 relaxation, 2 runs (9 atoms, spin-polarised): 77 s (294 k-points, 2 steps) and 3.0 min (150 k-points, 7 steps) on 16 vCPUs (Intel Xeon).", "r²SCAN+rVV10 single point (9 atoms, 100 k-points, light settings): 12 s on 4 vCPUs (Intel Xeon).", "r²SCAN+rVV10 single point, 8 runs (spin-polarised): from 15 s (9 atoms, 81 k-points, light settings) to 2.5 min (36 atoms, 48 k-points, light settings) on 16 vCPUs, summing to 6.4 min.", "r²SCAN+rVV10 relaxation, 6 runs (spin-polarised): from 49 s (18 atoms, 36 k-points, 6 steps) to 3.8 min (36 atoms, 18 k-points, 8 steps) on 16 vCPUs (Intel Xeon), summing to 12 min.", "r²SCAN+rVV10 single point with band energies, 3 runs (18 atoms, 72 k-points, spin-polarised): from 65 s (bands at 15 k-points) to 2.2 min (bands at 82 k-points) on 16 vCPUs (Intel Xeon), summing to 4.8 min.", "Together these used 8.1 vCPU-hours."]}}